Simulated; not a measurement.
{"formula": "Cr2Te2Se", "space_group": "R-3m", "property": "electric field gradients and quadrupole couplings", "method": {"name": "r²SCAN+rVV10", "program": "dft", "known_error": "In our tests on 74 crystals, none a known magnet or with a U, 83 quadrupole couplings lay typically 10% from the measured ones, but small ones can be far off, and in four salts with nearly degenerate d orbitals Fe's Mössbauer splittings were mostly 1.6 to 3 times too large."}, "notes": ["The gradients are for atoms at rest. Vzz is the tensor's principal value of largest size. A coupling is the size of eQVzz/h, for the isotope's tabulated quadrupole moment Q (Stone, IAEA, INDC(NDS)-0833, 2021).", "Spin–orbit coupling is left out, which can move the gradients at and beside Te. In our tests it moved some heavy elements' by next to nothing, and Bi's in Bi₂Se₃ by over half.", "The gradients are those of the magnetic state, whose order, uneven filling of the orbitals or slight distortion can give a site a gradient or an asymmetry that the structure's symmetry forbids. Where it makes a site's atoms differ, the largest is given. An NQR line leaves out the hyperfine field of that order, which would split it.", "The remaining notes are on the crystal's structure and ground state.", "Without a U, the gap in r²SCAN+rVV10 of a compound with moments on an open d shell can be several times too narrow.", "With spin–orbit coupling a gap in r²SCAN+rVV10 is usually too narrow, so it needn't be nearer the real one than the gap without.", "r²SCAN+rVV10 can choose the wrong magnetic order, or give one to a crystal that really has none."], "values": {"sites": {"Cr": {"Vzz_1e21_V_per_m2": 0.4, "asymmetry": 0.0, "Vzz_axis": "along c", "isotope": "53Cr", "quadrupole_coupling_size_MHz": 1.46, "highest_NQR_line_MHz": 0.732}, "Te": {"Vzz_1e21_V_per_m2": -11.9, "asymmetry": 0.0}, "Se": {"Vzz_1e21_V_per_m2": 0.94, "asymmetry": 0.0}}}, "structure": {"cell": {"a": 3.802, "c": 28.429}, "sites": [["Cr", "6c", 0, 0, 0.3864], ["Te", "6c", 0, 0, 0.2259], ["Se", "3a", 0, 0, 0]], "relaxed_in": "r²SCAN+rVV10", "starting_structure": "a calculated one from the Alexandria database"}, "ground_state": {"method": "r²SCAN+rVV10", "program": "dft", "energy_above_hull_meV_per_atom": 52, "magnetic_order": "antiferromagnetic"}, "notes_on_the_results": {"notes": ["By Löwdin's projections, Cr's d orbitals hold 4.85 electrons, and dxy + dx²−y² − (dxz + dyz)/2 − dz² is +0.03, with z along the axis of Vzz. These counts move charge from anions to cations, so they compare only between sites with like neighbours, and to about 0.03 electron. A positive imbalance makes Vzz more positive, but uneven p orbitals, which aren't counted, often outweigh it."]}, "run_times": {"this_property": ["r²SCAN+rVV10 single point with electric field gradients (5 atoms, 432 k-points, spin-polarised): 37 s on 4 vCPUs (AMD EPYC).", "r²SCAN+rVV10 single point (5 atoms, 432 k-points, spin-polarised): 35 s on 4 vCPUs (AMD EPYC).", "Together these used 4.8 vCPU-minutes."]}}